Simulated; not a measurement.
{"formula": "C28H14Cl2N4", "space_group": "P-1", "property": "Bader charges", "method": {"name": "r²SCAN+rVV10, with Bader's analysis of the density", "program": "our DFT code", "known_error": "In our tests on over 100 crystals, our DFT code's and VASP's mean charges of an element differed by 0.01 e in the median, and by about 0.3 e at most, in perchlorates, where our DFT code's match a calculation with all the electrons."}, "notes": ["Sites are numbered by element in the order of the structure's list, and are given only where an element's atoms differ by 0.05 e or more.", "A Bader charge is not an oxidation state: in a salt it's usually smaller, and in an alloy it also counts how the atoms share the space.", "Our own script averages the atoms' charges, and gives any maximum of the density on a bond between two like atoms of a non-metal or metalloid to those atoms."], "caution": "The crystal's structure or ground state is in some doubt; see the notes after the results.", "values": {"mean_charges_e": {"C": 0.16, "H": 0.09, "N": -1.33, "Cl": -0.19}, "charges_of_unlike_sites_e": {"C1": 1.68, "C2": 0.67, "C3": 0.04, "C4": 0.08, "C5": -0.01, "C6": -0.05, "C7": -0.04, "C8": -0.05, "C9": -0.02, "C10": 0.0, "C11": -0.02, "C12": -0.02, "C13": -0.02, "C14": -0.03}, "mean_basin_volumes_Å3": {"C": 9.6, "H": 6.3, "N": 18.5, "Cl": 29.7}}, "structure": {"cell": {"a": 7.16, "b": 7.974, "c": 9.803, "alpha": 67.23, "beta": 78.04, "gamma": 86.92}, "sites": [["C", "2i", 0.0051, 0.2426, 0.242], ["C", "2i", 0.0263, 0.9514, 0.8719], ["C", "2i", 0.0678, 0.1709, 0.9816], ["C", "2i", 0.0944, 0.1252, 0.8593], ["C", "2i", 0.2347, 0.756, 0.3973], ["C", "2i", 0.2826, 0.7306, 0.2616], ["C", "2i", 0.2924, 0.9131, 0.4062], ["C", "2i", 0.3694, 0.6878, 0.9711], ["C", "2i", 0.3885, 0.8625, 0.1311], ["C", "2i", 0.4057, 0.0467, 0.2797], ["C", "2i", 0.4176, 0.6658, 0.8338], ["C", "2i", 0.434, 0.8399, 0.988], ["C", "2i", 0.4536, 0.0231, 0.1398], ["C", "2i", 0.47, 0.2049, 0.2897], ["H", "2i", 0.118, 0.3023, 0.9704], ["H", "2i", 0.1478, 0.6539, 0.4953], ["H", "2i", 0.2321, 0.6069, 0.2583], ["H", "2i", 0.2522, 0.9369, 0.5099], ["H", "2i", 0.2808, 0.5836, 0.0659], ["H", "2i", 0.3666, 0.5458, 0.8245], ["H", "2i", 0.4293, 0.2218, 0.3965], ["N", "2i", 0.0505, 0.3788, 0.2468], ["N", "2i", 0.0526, 0.9141, 0.749], ["Cl", "2i", 0.2145, 0.2716, 0.6866]], "relaxed_in": "r²SCAN+rVV10", "starting_structure": "a measured one from the Crystallography Open Database"}, "ground_state": {"method": "r²SCAN+rVV10", "program": "our DFT code", "energy_above_hull_meV_per_atom": 317, "magnetic_order": "none"}, "notes_on_the_results": {"notes": ["The basins leave out 3% of the cell, where the density is under 0.001 electrons per bohr³.", "The remaining notes are on the crystal's structure and ground state.", "Its volume ends 6% smaller than in the measured structure from which it began. The calculation leaves out thermal and zero-point expansion.", "In r²SCAN+rVV10, a gap as narrow as this crystal's is often half the real one, or less."]}, "run_times": {"this_property": ["Our DFT code, r²SCAN+rVV10 single point with Bader charges (48 atoms, 96 k-points): 26 s on 16 vCPUs (AMD EPYC)."]}}